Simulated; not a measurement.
{"formula": "Sr2PtGe3", "space_group": "Fmmm", "property": "optical response and colour of a metal", "method": {"name": "r²SCAN", "program": "dft", "known_error": "In our tests on 21 metals, its reflectance near 633 nm missed the measured one by 4 percentage points in the median, but by 19 to 28 in copper, TiN and AuAl₂, and in an earlier test by 38 in VN."}, "notes": ["The spectrum is that of independent particles, without local fields or spin–orbit coupling. The free electrons' damping isn't calculated, but taken as 0.1 eV. The transitions between bands are smeared by 0.1 eV, and their lifetimes, which would smooth peaks and dips, are left out.", "A reflectance is a flat surface's at normal incidence, and the colour is that of its mirror reflection in daylight. They and ε are means over polarisations. The film is free-standing and has that mean ε, and the sunlight is AM1.5G. The sphere is far smaller than the wavelength, and a value for a range is a mean over photon energy. The dip is the lowest clear local minimum from 390 to 750 nm, and its place is only rough.", "The lowest plasmon is taken as the first energy at which ε₁ rises through zero with an ε₂ under 2, or under 5 if that zero is sharp. The strongest peak of energy loss can lie far higher. Over 8 eV ε₁ often grazes zero, so the plasmon can be many eV wide, and another zero could have counted. Its energy hasn't been tested against measurement."], "structure": {"cell": {"a": 8.559, "b": 9.272, "c": 14.833}, "sites": [["Sr", "8f", 0.25, 0.25, 0.25], ["Sr", "8h", 0, 0.2458, 0], ["Pt", "8i", 0, 0, 0.167], ["Ge", "8i", 0, 0, 0.3313], ["Ge", "16n", 0.2474, 0, 0.0846]], "relaxed_in": "r²SCAN", "starting_structure": "a calculated one from the Alexandria database"}, "values": {"unscreened_plasma_energy_of_free_electrons_eV": 3.13, "least_unscreened_plasma_energy_over_polarisations_eV": 1.88, "polarisation_of_plasmon_and_onset": "along c", "lowest_plasmon_eV": 13.18, "interband_onset_eV": null, "reflectance_percent": {"450 nm": 41, "550 nm": 42, "633 nm": 38, "650 nm": 38}, "permittivity_at_633_nm": {"ε1": 5.6, "ε2": 12}, "dip_in_reflectance": {"wavelength_nm": 720, "reflectance_percent": 37}, "interband_ε2": {"0.5 eV": 31, "0.75 eV": 27, "1 eV": 17, "1.25 eV": 15, "1.5 eV": 11, "2 eV": 12, "3 eV": 11, "5 eV": 6.3}, "colour_CIELAB": {"L*": 70, "a*": -4, "b*": 0, "C*": 4}, "sunlight_absorbed_by_an_opaque_piece_percent": 56, "daylight_through_a_10_nm_film_percent": 33, "width_of_hyperbolic_range_eV": 0.0, "absorption_of_a_small_sphere_in_water_um2_per_um3": {"400 to 700 nm": 13, "700 to 1350 nm": 6.8}, "mean_interband_ε2_from_800_to_2500_nm": 20}, "ground_state": {"method": "r²SCAN", "program": "dft", "energy_above_hull_meV_per_atom": 0, "magnetic_order": "none"}, "notes_on_the_results": {"notes": ["The free electrons' plasma energy is 3.13 eV (3.4 along a, 1.9 along b and 3.8 along c). The plasmon is given for light polarised along c, where the crystal conducts best. That polarisation's ε₁ first rises through zero at 1.53 eV, but with an ε₂ of 14 that is too damped to count as a plasmon. The lowest zero that is sharp, or has little loss, is the plasmon at 13.18 eV.", "Up to 8 eV, the mean ε₂ of the transitions between bands has a local peak of 14 at 2.2 eV. For light polarised along c, the ε₂ of the transitions between bands is already over 1 at 0.3 eV, the lowest energy that is looked at, so no onset is given. A clear window, in which it stays under 1 just above the plasmon, is looked for only where the plasmon lies under 5 eV.", "At 633 nm, by axis, ε is 4.4 + 14i along a, 7.0 + 3.9i along b and 5.3 + 16i along c. Depending on the polarisation, it reflects 44% along a, 24% along b and 46% along c, a contrast of 22 points.", "The absorption of a small sphere of it in water has no strong, clear peak between 0.5 and 5 eV, but rises to 65 μm² per μm³ by 5 eV. The sphere's plasmon needs ε₁ near −3.5 and a small ε₂.", "From 3.37 eV to 7.49 eV, ε₁ is negative for one polarisation and positive for another, and that is the widest of several such stretches. But to count as hyperbolic it has to be larger in size than ε₂ in both, and no such range is 0.05 eV wide. Within that stretch it comes nearest at 3.94 eV, where ε is −4.1 + 8.9i along a, 4.2 + 9.0i along b and −4.1 + 8.7i along c."]}, "run_times": {"this_property": ["r²SCAN single point with independent-particle optics (12 atoms, 200 k-points, 100-point k-mesh for the optics, 193 bands, k·p interpolation between the k-points): 2.2 min on 4 vCPUs (AMD EPYC)."]}}